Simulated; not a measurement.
{"formula": "SrRuF6", "space_group": "P-1", "property": "orbital make-up of the electronic states", "method": {"name": "r²SCAN, with Löwdin's projections of the states", "program": "our DFT code", "known_error": "In our tests on 61 crystals, our DFT code and VASP agreed within 0.05 eV on a centre and 1 point on a share nine times in ten, but another choice of orbitals often changes a share by 10 to 60% of itself, and typically moves a centre by 0.1 eV, or by 0.3 for an early metal's d and 0.7 for a metal's p."}, "notes": ["Our DFT code projects the states on free atoms' orbitals, made orthogonal by Löwdin's method, and our own script averages over energy, so counts and shares are approximate.", "A shell's centre is the mean energy of the middle 80% of its filled states, over all its element's atoms, and its marks are the means around their 10% and 90% points. Its count includes its share of the bonds, so a formally empty shell has one too.", "What a shell has below the lowest energy that is counted, as in the 2s bands of N, O and F, is left out, so its count can be short.", "Energies are from the valence-band top, and states are counted down to −12 eV. A shell may have gaps between its marks, so its centre is a mean and needn't be a level. Weight in a distant band can pull a mark far out, and the centre too.", "The shares of the highest filled and the lowest empty state are means over any states that are degenerate with them. Those within 0.3 eV can differ, since a flatter band nearby can outweigh that state.", "The rest of the states lies in shells that aren't named, such as most elements' outer s, or in no orbital, as between the atoms. Most metals' empty p shells aren't projected on, so their neighbours' counts and shares take in part of that weight.", "The empty d shell of Sr is projected on for the shares, and not for the counts.", "The d shell of Sr is wide enough to take in part of the neighbours' states, so its weight in the filled states can be too high.", "The remaining notes are on the crystal's structure and ground state.", "r²SCAN can choose the wrong magnetic order, or give one to a crystal that really has none."], "caution": "The crystal's structure or ground state is in some doubt; see the notes after the results.", "values": {"filled_shells": {"Ru 4d": {"electrons_per_atom": 5.6, "centre_eV": -4.02, "lower_mark_eV": -7.3, "upper_mark_eV": -0.3}, "F 2p": {"electrons_per_atom": 5.6, "centre_eV": -4.78, "lower_mark_eV": -6.8, "upper_mark_eV": -3.2}}, "shares_within_0.3_eV_of_the_valence_band_top_percent": {"Ru 4d": 72, "F 2p": 25, "Sr 4d": 1, "the rest": 2}, "shares_within_0.3_eV_of_the_conduction_band_bottom_percent": {"Ru 4d": 76, "F 2p": 22, "Sr 4d": 1, "the rest": 1}, "shares_of_the_highest_filled_state_percent": {"Ru 4d": 72, "F 2p": 25, "Sr 4d": 1, "the rest": 2}, "shares_of_the_lowest_empty_state_percent": {"Ru 4d": 77, "F 2p": 21, "Sr 4d": 1, "the rest": 1}}, "structure": {"cell": {"a": 4.637, "b": 4.672, "c": 4.894, "alpha": 97.51, "beta": 97.85, "gamma": 98.33}, "sites": [["Sr", "1a", 0, 0, 0], ["Ru", "1h", 0.5, 0.5, 0.5], ["F", "2i", 0.1634, 0.2628, 0.573], ["F", "2i", 0.2541, 0.5612, 0.1649], ["F", "2i", 0.4369, 0.8401, 0.7456]], "relaxed_in": "r²SCAN", "starting_structure": "a calculated one, made by putting other elements into a structure from the Materials Project or the Crystallography Open Database and relaxing it with the learned potential PET-OMat"}, "ground_state": {"method": "r²SCAN", "program": "our DFT code", "energy_above_hull_meV_per_atom": 0, "magnetic_order": "antiferromagnetic", "kind_of_order_is_decided_in_this_method": false}, "notes_on_the_results": {"notes": ["The remaining notes are on the crystal's structure and ground state.", "The crystal's relaxation began in space group R-3 with 8 atoms in the primitive cell, and didn't keep that symmetry.", "The magnetic order is undecided, since the lowest states are too close to rank with confidence.", "Without a U, the gap in r²SCAN of a compound with moments on an open d shell can be several times too narrow.", "The ground state leaves out spin–orbit coupling, which is strong on Ru, and can change or remove the moments, and with them the order and any gap."]}, "run_times": {"this_property": ["Our DFT code, r²SCAN single point with density of states, 2 runs (16 atoms, 168 k-points, 864-point k-mesh for the density of states, spin-polarised): 54 to 62 s each on 16 vCPUs (AMD EPYC).", "Of these, the runs added for the analysis of the shells (methods run: r²SCAN) used 17 vCPU-minutes.", "Of these, the runs added for the analysis of the band edges (methods run: r²SCAN) used 14 vCPU-minutes.", "A calculation may also rest on runs that weren't added for it."]}}